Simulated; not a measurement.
{"formula": "C12H8N4Nd2O14", "space_group": "C2/c", "property": "electric field gradients and quadrupole couplings", "method": {"name": "r²SCAN+rVV10", "program": "our DFT code", "known_error": "In our tests on 74 crystals, 83 quadrupole couplings of various elements lay typically 10% from the measured ones, and within 25% four times in five, though small ones can be far off."}, "notes": ["The gradients are for atoms at rest. Vzz is the tensor's principal value of largest size. A coupling is the size of eQVzz/h, for the isotope's tabulated quadrupole moment Q (Stone, IAEA, INDC(NDS)-0833, 2021). A site's number counts its element's sites in the structure's order.", "Our tests had no ²H, and no ¹⁴N in a molecule. Where water or a CH₃, NH₃ or NH₄ group turns, a measured coupling is an average, and can be far smaller.", "Any hyperfine field from the 4f moments of Nd is left out.", "The remaining notes are on the crystal's structure and ground state.", "Nd is calculated as trivalent, with its 4f electrons held in the core, so their moment and levels are left out. Its PAW file is pslibrary's, regenerated with an added f projector that was set by agreement with VASP.", "The gap in r²SCAN+rVV10 is usually too narrow, but the 4f levels that are left out, above all Pr's and Tb's, can really lie inside a wide gap, and make the real one narrower still."], "caution": "Some of these results are doubtful; see the notes after them.", "values": {"sites": {"Nd": {"Vzz_1e21_V_per_m2": null}, "C1": {"Vzz_1e21_V_per_m2": 3.76, "asymmetry": 0.25}, "C2": {"Vzz_1e21_V_per_m2": -2.32, "asymmetry": 0.34}, "C3": {"Vzz_1e21_V_per_m2": -1.94, "asymmetry": 0.47}, "C4": {"Vzz_1e21_V_per_m2": -1.48, "asymmetry": 0.26}, "C5": {"Vzz_1e21_V_per_m2": 3.33, "asymmetry": 0.19}, "C6": {"Vzz_1e21_V_per_m2": 3.59, "asymmetry": 0.29}, "O1": {"Vzz_1e21_V_per_m2": -12.8, "asymmetry": 0.39, "isotope": "17O", "quadrupole_coupling_size_MHz": 7.93, "highest_NQR_line_MHz": 2.31}, "O2": {"Vzz_1e21_V_per_m2": -11.8, "asymmetry": 0.57, "isotope": "17O", "quadrupole_coupling_size_MHz": 7.33, "highest_NQR_line_MHz": 2.08}, "O3": {"Vzz_1e21_V_per_m2": -13.4, "asymmetry": 0.62, "isotope": "17O", "quadrupole_coupling_size_MHz": 8.31, "highest_NQR_line_MHz": 2.34}, "O4": {"Vzz_1e21_V_per_m2": -11.0, "asymmetry": 0.86, "isotope": "17O", "quadrupole_coupling_size_MHz": 6.83, "highest_NQR_line_MHz": 1.85}, "O5": {"Vzz_1e21_V_per_m2": -12.2, "asymmetry": 0.73, "isotope": "17O", "quadrupole_coupling_size_MHz": 7.57, "highest_NQR_line_MHz": 2.09}, "O6": {"Vzz_1e21_V_per_m2": -13.7, "asymmetry": 0.51, "isotope": "17O", "quadrupole_coupling_size_MHz": 8.45, "highest_NQR_line_MHz": 2.43}, "O7": {"Vzz_1e21_V_per_m2": -12.6, "asymmetry": 0.78, "isotope": "17O", "quadrupole_coupling_size_MHz": 7.8, "highest_NQR_line_MHz": 2.14}, "N1": {"Vzz_1e21_V_per_m2": -3.21, "asymmetry": 0.76, "Vzz_axis": "at 89° to the line to its nearest atom, an H", "isotope": "14N", "quadrupole_coupling_size_MHz": 1.59, "highest_NQR_line_MHz": 1.49}, "N2": {"Vzz_1e21_V_per_m2": -6.67, "asymmetry": 0.19, "Vzz_axis": "at 51° to its shortest bond (to C)", "isotope": "14N", "quadrupole_coupling_size_MHz": 3.3, "highest_NQR_line_MHz": 2.63}, "H1": {"Vzz_1e21_V_per_m2": 2.8, "asymmetry": 0.09, "isotope": "2H", "quadrupole_coupling_size_MHz": 0.193, "highest_NQR_line_MHz": 0.149}, "H2": {"Vzz_1e21_V_per_m2": 2.8, "asymmetry": 0.14, "isotope": "2H", "quadrupole_coupling_size_MHz": 0.193, "highest_NQR_line_MHz": 0.152}, "H3": {"Vzz_1e21_V_per_m2": 3.16, "asymmetry": 0.12, "isotope": "2H", "quadrupole_coupling_size_MHz": 0.218, "highest_NQR_line_MHz": 0.171}, "H4": {"Vzz_1e21_V_per_m2": 3.61, "asymmetry": 0.11, "isotope": "2H", "quadrupole_coupling_size_MHz": 0.25, "highest_NQR_line_MHz": 0.194}}}, "structure": {"cell": {"a": 21.201, "b": 6.784, "c": 13.192, "beta": 104.23}, "sites": [["Nd", "8f", 0.1496, 0.0675, 0.1174], ["C", "8f", 0.0032, 0.0721, 0.9556], ["C", "8f", 0.0895, 0.471, 0.2631], ["C", "8f", 0.1323, 0.3854, 0.4265], ["C", "8f", 0.1383, 0.2331, 0.3593], ["C", "8f", 0.1571, 0.422, 0.54], ["C", "8f", 0.1697, 0.0375, 0.3775], ["O", "8f", 0.0469, 0.1087, 0.6143], ["O", "8f", 0.0592, 0.1409, 0.9626], ["O", "8f", 0.159, 0.4019, 0.0694], ["O", "8f", 0.1714, 0.0584, 0.7953], ["O", "8f", 0.1753, 0.2798, 0.6018], ["O", "8f", 0.1928, 0.0277, 0.9674], ["O", "8f", 0.2355, 0.3921, 0.8039], ["N", "8f", 0.1009, 0.4673, 0.8627], ["N", "8f", 0.1117, 0.29, 0.2578], ["H", "8f", 0.0663, 0.4366, 0.6979], ["H", "8f", 0.0871, 0.3353, 0.889], ["H", "8f", 0.2137, 0.2728, 0.8216], ["H", "8f", 0.2183, 0.3963, 0.728]], "relaxed_in": "r²SCAN+rVV10", "starting_structure": "a measured one from the Crystallography Open Database"}, "ground_state": {"method": "r²SCAN+rVV10", "program": "our DFT code", "energy_above_hull_meV_per_atom": 116, "magnetic_order_without_4f_moments": "none"}, "notes_on_the_results": {"notes": ["In 10²¹ V/m², Vzz comes out as −5.93 (asymmetry 0.58) at Nd. That isn't given as a value, since the 4f electrons are frozen as a round shell, which leaves out their own gradient.", "By Löwdin's projections, N1's p orbital along the axis of Vzz holds 1.45 electrons, and the two across it 1.25 each on average; N2's p orbital along the axis of Vzz holds 1.53 electrons, and the two across it 1.20 each on average. These counts move charge from anions to cations, so they compare only between sites with like neighbours, and to about 0.03 electron. In our tests such counts followed large changes of a gradient, but not always those of about 10%.", "Where the asymmetry is near 1, Vzz's sign and axis say little."]}, "run_times": {"this_property": ["Our DFT code, r²SCAN+rVV10 single point with electric field gradients (80 atoms, 60 k-points): 60 s on 16 vCPUs (AMD EPYC).", "Our DFT code, r²SCAN+rVV10 single point (80 atoms, 60 k-points): 76 s on 16 vCPUs (AMD EPYC).", "Together these used 36 vCPU-minutes."]}}